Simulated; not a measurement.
{"material": "monolayer HfSe₂ on VN(100)", "family": "contacts to monolayer semiconductors", "design": {"channel": "HfSe2", "contact": "VN", "face": null}, "system": "monolayer HfSe₂ on VN(100)", "channel": "HfSe₂", "contact": "VN", "contact_structure": "rock salt", "contact_face": "(100)", "method": "One unstrained sheet on a slab of the contact, relaxed in r²SCAN+rVV10 by our DFT code, with 0.1 eV of Gaussian smearing, from a structure that the learned potential PET-MAD had chosen and relaxed. The free sheet's HSE06 band edges, with spin–orbit shifts from r²SCAN in VASP, are placed by the electrostatic potential at the sheet's innermost atoms. The values are the cells' weighted mean.", "check_against_measurements": {"summary": "Against published spectra of 18 monolayers on clean conductors (such as those of Bruix et al.), hole barriers were 0.20 eV off (root mean square, and 0.64 at worst), and the change from one channel to another 0.13 eV off, while three monolayer transistors' electron barriers (Xing et al. and Liu et al.) were 0.16 to 0.63 eV under the calculated ones. The change from one contact to another is much less sure: in those spectra it was 0.23 eV off, no better than predicting no change (0.20), and in devices, mostly of thicker flakes that were calculated as one sheet, it was 0.34 eV off against 0.42, a gain that rests on one laboratory's series, with only 5 of 14 large calculated changes measured at half their size or more. One more measured contact gave no result, as its relaxation didn't settle. A later comparison, with one spectrum each of MoSSe, WSSe, PtTe₂, phosphorene, arsenene and PbI₂ (such as that of Sakano et al.), was worse: their hole barriers were 0.38 eV off (0.73 for phosphorene), and a change of channel 0.41 eV, against 0.73 for predicting none. Beyond those, only the dichalcogenides of Mo and W, PtSe₂, InSe and GaSe were compared. The other properties, the metallic compounds and most of the other contacts weren't.", "properties": {"electron barrier": {"bar": "missed, with an error of 0.23 eV in a change of contact in spectra, against 0.20 for predicting no change, though it met the bar in devices and, over all the spectra, for a change of channel", "least_change_taken_as_resolved": "0.45 eV"}, "hole barrier": {"bar": "missed, with an error of 0.23 eV in a change of contact in spectra, against 0.20 for predicting no change, though it met the bar in devices and, over all the spectra, for a change of channel", "least_change_taken_as_resolved": "0.45 eV"}}, "failed": {"a barrier's change between two contacts, against spectra": "an error in a change of 0.23 eV, against a bar of 0.40 and 0.20 for predicting no change, though it beat that against devices"}}, "limits": "This is an ideal, clean and static contact to an undoped sheet, unlike a metal that is evaporated straight onto one. The free sheet's edges are moved rigidly, which leaves out the contact's screening of the gap and the mixing of their states. Barriers read from transistors can be far lower. Only pure Fe, Co and Ni have spin, and no charge density wave is looked for, though a contact's free top layer can relax into one. The sheet can shift one thin slab's work function by up to about 0.3 eV.", "definitions": "The electron barrier is the sheet's conduction edge less the Fermi level, and the hole barrier the Fermi level less its valence edge. The spacing is between the two facing planes of atoms. The work of separation parts the two without letting either relax.", "free_sheet": {"structure": "1T", "lattice_A": [3.754, 3.754], "ionisation_energy_eV": 5.908, "electron_affinity_eV": 4.772}, "values": {"electron_barrier_eV": 0.219, "hole_barrier_eV": 0.917, "work_function_of_slab_underside_eV": 3.801, "vacuum_level_change_on_adding_sheet_eV": 1.124, "rigid_work_of_separation_J_per_m2": 0.569, "spacing_between_outer_planes_A": 3.028}, "cells": [{"contact_thickness": "5 planes", "contact_strains": [0.0051, -0.0329], "area_A2": 122.08, "weight": 0.5, "values": {"electron_barrier_eV": 0.227, "hole_barrier_eV": 0.909, "work_function_of_slab_underside_eV": 3.814, "vacuum_level_change_on_adding_sheet_eV": 1.121, "rigid_work_of_separation_J_per_m2": 0.569, "spacing_between_outer_planes_A": 3.036}, "largest_force_eV_per_A": 0.02, "structure_from_learned_potential": {"cell_A": [[-0.0, 6.503, 0.0], [-18.772, 0.0, 0.0], [0.0, 0.0, 28.576]], "symbols": ["Hf", "Se", "Se", "Hf", "Se", "Se", "Hf", "Se", "Se", "Hf", "Se", "Se", "Hf", "Se", "Se", "Hf", "Se", "Se", "Hf", "Se", "Se", "Hf", "Se", "Se", "Hf", "Se", "Se", "Hf", "Se", "Se", "V", "V", "V", "V", "V", "V", "V", "V", "V", "V", "V", "V", "V", "V", "V", "N", "N", "N", "N", "N", "N", "N", "N", "N", "N", "N", "N", "N", "N", "N", "V", "V", "V", "V", "V", "V", "V", "V", "V", "V", "V", "V", "V", "V", "V", "N", "N", "N", "N", "N", "N", "N", "N", "N", "N", "N", "N", "N", "N", "N", "V", "V", "V", "V", "V", "V", "V", "V", "V", "V", "V", "V", "V", "V", "V", "N", "N", "N", "N", "N", "N", "N", "N", "N", "N", "N", "N", "N", "N", "N", "V", "V", "V", "V", "V", "V", "V", "V", "V", "V", "V", "V", "V", "V", "V", "N", "N", "N", "N", "N", "N", "N", "N", "N", "N", "N", "N", "N", "N", "N", "V", "V", "V", "V", "V", "V", "V", "V", "V", "V", "V", "V", "V", "V", "V", "N", "N", "N", "N", "N", "N", "N", "N", "N", "N", "N", "N", "N", "N", "N"], "positions_A": [[-33.359, 6.282, 19.992], [-33.348, 8.441, 21.546], [-31.486, 7.321, 18.382], [-35.216, 9.553, 20.019], [-35.224, 11.726, 21.553], [-33.369, 10.629, 18.411], [-29.635, 6.257, 20.011], [-29.642, 8.435, 21.549], [-27.77, 7.364, 18.455], [-31.498, 9.51, 19.975], [-31.5, 11.671, 21.541], [-29.63, 10.591, 18.388], [-25.867, 6.274, 20.015], [-25.859, 8.445, 21.56], [-23.958, 7.359, 18.458], [-27.756, 9.519, 20.028], [-27.749, 11.695, 21.559], [-25.87, 10.591, 18.458], [-22.071, 6.314, 20.054], [-22.078, 8.494, 21.576], [-20.196, 7.406, 18.453], [-23.974, 9.548, 20.028], [-23.979, 11.718, 21.57], [-22.085, 10.674, 18.464], [-18.312, 6.314, 19.992], [-18.316, 8.467, 21.561], [-16.438, 7.411, 18.376], [-20.188, 9.567, 20.021], [-20.174, 11.732, 21.567], [-18.294, 10.63, 18.42], [-2.563, 5.074, 15.268], [-1.243, 2.626, 15.246], [0.009, 0.009, 15.245], [-4.961, 3.883, 15.249], [-3.817, 1.283, 15.258], [-8.787, 5.242, 15.241], [-7.535, 2.529, 15.252], [-6.205, 0.103, 15.263], [-11.208, 3.997, 15.309], [-9.95, 1.287, 15.273], [-15.006, 5.124, 15.269], [-13.771, 2.689, 15.249], [-12.549, -0.067, 15.288], [-17.588, 3.808, 15.296], [-16.334, 1.239, 15.312], [-18.189, 1.912, 15.53], [-16.901, 5.786, 15.462], [-15.672, 3.211, 15.477], [-1.909, 0.611, 15.386], [-0.657, 4.558, 15.478], [-5.647, 2.0, 15.516], [-4.385, 5.835, 15.484], [-3.123, 3.177, 15.509], [-8.098, 0.627, 15.507], [-6.875, 4.571, 15.375], [-11.877, 1.968, 15.399], [-10.636, 5.908, 15.523], [-9.362, 3.261, 15.476], [-14.404, 0.641, 15.424], [-13.126, 4.548, 15.525], [-1.877, 0.65, 13.462], [-0.626, 4.552, 13.462], [-18.147, 1.951, 13.462], [-4.38, 5.853, 13.462], [-3.129, 3.252, 13.462], [-8.135, 0.65, 13.462], [-6.883, 4.552, 13.462], [-5.632, 1.951, 13.462], [-10.638, 5.853, 13.462], [-9.386, 3.252, 13.462], [-14.392, 0.65, 13.462], [-13.141, 4.552, 13.462], [-11.889, 1.951, 13.462], [-16.895, 5.853, 13.462], [-15.644, 3.252, 13.462], [-17.521, 3.902, 13.269], [-16.269, 1.301, 13.269], [-15.018, 5.202, 13.269], [-1.252, 2.601, 13.269], [-18.772, 0.0, 13.269], [-5.006, 3.902, 13.269], [-3.754, 1.301, 13.269], [-2.503, 5.202, 13.269], [-7.509, 2.601, 13.269], [-6.257, 0.0, 13.269], [-11.263, 3.902, 13.269], [-10.012, 1.301, 13.269], [-8.76, 5.202, 13.269], [-13.766, 2.601, 13.269], [-12.515, 0.0, 13.269], [-1.252, 2.601, 11.127], [-18.772, 0.0, 11.127], [-17.521, 3.902, 11.127], [-3.754, 1.301, 11.127], [-2.503, 5.202, 11.127], [-7.509, 2.601, 11.127], [-6.257, 0.0, 11.127], [-5.006, 3.902, 11.127], [-10.012, 1.301, 11.127], [-8.76, 5.202, 11.127], [-13.766, 2.601, 11.127], [-12.515, 0.0, 11.127], [-11.263, 3.902, 11.127], [-16.269, 1.301, 11.127], [-15.018, 5.202, 11.127], [-16.895, 5.853, 11.262], [-15.644, 3.252, 11.262], [-14.392, 0.65, 11.262], [-0.626, 4.552, 11.262], [-18.147, 1.951, 11.262], [-4.38, 5.853, 11.262], [-3.129, 3.252, 11.262], [-1.877, 0.65, 11.262], [-6.883, 4.552, 11.262], [-5.632, 1.951, 11.262], [-10.638, 5.853, 11.262], [-9.386, 3.252, 11.262], [-8.135, 0.65, 11.262], [-13.141, 4.552, 11.262], [-11.889, 1.951, 11.262], [-0.626, 4.552, 9.164], [-18.147, 1.951, 9.164], [-16.895, 5.853, 9.164], [-3.129, 3.252, 9.164], [-1.877, 0.65, 9.164], [-6.883, 4.552, 9.164], [-5.632, 1.951, 9.164], [-4.38, 5.853, 9.164], [-9.386, 3.252, 9.164], [-8.135, 0.65, 9.164], [-13.141, 4.552, 9.164], [-11.889, 1.951, 9.164], [-10.638, 5.853, 9.164], [-15.644, 3.252, 9.164], [-14.392, 0.65, 9.164], [-16.269, 1.301, 9.132], [-15.018, 5.202, 9.132], [-13.766, 2.601, 9.132], [-18.772, 0.0, 9.132], [-17.521, 3.902, 9.132], [-3.754, 1.301, 9.132], [-2.503, 5.202, 9.132], [-1.252, 2.601, 9.132], [-6.257, 0.0, 9.132], [-5.006, 3.902, 9.132], [-10.012, 1.301, 9.132], [-8.76, 5.202, 9.132], [-7.509, 2.601, 9.132], [-12.515, 0.0, 9.132], [-11.263, 3.902, 9.132], [0.0, 0.0, 7.252], [-17.521, 3.902, 7.252], [-16.269, 1.301, 7.252], [-2.503, 5.202, 7.252], [-1.252, 2.601, 7.252], [-6.257, 0.0, 7.252], [-5.006, 3.902, 7.252], [-3.754, 1.301, 7.252], [-8.76, 5.202, 7.252], [-7.509, 2.601, 7.252], [-12.515, 0.0, 7.252], [-11.263, 3.902, 7.252], [-10.012, 1.301, 7.252], [-15.018, 5.202, 7.252], [-13.766, 2.601, 7.252], [-15.644, 3.252, 7.0], [-14.392, 0.65, 7.0], [-13.141, 4.552, 7.0], [-18.147, 1.951, 7.0], [-16.895, 5.853, 7.0], [-3.129, 3.252, 7.0], [-1.877, 0.65, 7.0], [-0.626, 4.552, 7.0], [-5.632, 1.951, 7.0], [-4.38, 5.853, 7.0], [-9.386, 3.252, 7.0], [-8.135, 0.65, 7.0], [-6.883, 4.552, 7.0], [-11.889, 1.951, 7.0], [-10.638, 5.853, 7.0]]}, "structure_after_dft": {"cell_A": [[-0.0, 6.503, 0.0], [-18.772, 0.0, 0.0], [0.0, 0.0, 28.576]], "symbols": ["Hf", "Se", "Se", "Hf", "Se", "Se", "Hf", "Se", "Se", "Hf", "Se", "Se", "Hf", "Se", "Se", "Hf", "Se", "Se", "Hf", "Se", "Se", "Hf", "Se", "Se", "Hf", "Se", "Se", "Hf", "Se", "Se", "V", "V", "V", "V", "V", "V", "V", "V", "V", "V", "V", "V", "V", "V", "V", "N", "N", "N", "N", "N", "N", "N", "N", "N", "N", "N", "N", "N", "N", "N", "V", "V", "V", "V", "V", "V", "V", "V", "V", "V", "V", "V", "V", "V", "V", "N", "N", "N", "N", "N", "N", "N", "N", "N", "N", "N", "N", "N", "N", "N", "V", "V", "V", "V", "V", "V", "V", "V", "V", "V", "V", "V", "V", "V", "V", "N", "N", "N", "N", "N", "N", "N", "N", "N", "N", "N", "N", "N", "N", "N", "V", "V", "V", "V", "V", "V", "V", "V", "V", "V", "V", "V", "V", "V", "V", "N", "N", "N", "N", "N", "N", "N", "N", "N", "N", "N", "N", "N", "N", "N", "V", "V", "V", "V", "V", "V", "V", "V", "V", "V", "V", "V", "V", "V", "V", "N", "N", "N", "N", "N", "N", "N", "N", "N", "N", "N", "N", "N", "N", "N"], "positions_A": [[-33.351, 6.284, 19.986], [-33.346, 8.452, 21.533], [-31.475, 7.32, 18.382], [-35.22, 9.56, 20.018], [-35.222, 11.734, 21.551], [-33.378, 10.639, 18.402], [-29.628, 6.266, 20.013], [-29.658, 8.443, 21.554], [-27.752, 7.376, 18.467], [-31.495, 9.516, 19.951], [-31.502, 11.675, 21.534], [-29.609, 10.604, 18.398], [-25.872, 6.29, 20.058], [-25.88, 8.454, 21.618], [-23.964, 7.383, 18.522], [-27.755, 9.525, 20.055], [-27.767, 11.704, 21.586], [-25.855, 10.606, 18.521], [-22.092, 6.318, 20.118], [-22.072, 8.498, 21.636], [-20.232, 7.405, 18.506], [-23.981, 9.557, 20.102], [-23.991, 11.731, 21.64], [-22.104, 10.671, 18.524], [-18.317, 6.322, 19.998], [-18.307, 8.472, 21.573], [-16.446, 7.414, 18.387], [-20.199, 9.575, 20.054], [-20.164, 11.737, 21.6], [-18.314, 10.633, 18.431], [-2.538, 5.174, 15.31], [-1.233, 2.593, 15.297], [0.022, 0.12, 15.31], [-4.956, 4.012, 15.31], [-3.828, 1.187, 15.313], [-8.777, 5.094, 15.302], [-7.528, 2.602, 15.302], [-6.195, 0.005, 15.307], [-11.173, 3.9, 15.36], [-9.951, 1.392, 15.328], [-14.999, 5.202, 15.32], [-13.749, 2.755, 15.316], [-12.607, -0.096, 15.351], [-17.622, 3.788, 15.35], [-16.27, 1.247, 15.367], [-18.149, 1.934, 15.584], [-16.911, 5.818, 15.492], [-15.659, 3.247, 15.487], [-1.894, 0.639, 15.47], [-0.656, 4.575, 15.492], [-5.638, 1.988, 15.5], [-4.368, 5.841, 15.611], [-3.132, 3.207, 15.488], [-8.104, 0.623, 15.472], [-6.868, 4.567, 15.482], [-11.884, 1.96, 15.467], [-10.619, 5.895, 15.49], [-9.355, 3.247, 15.601], [-14.396, 0.678, 15.5], [-13.098, 4.547, 15.549], [-1.877, 0.65, 13.393], [-0.626, 4.552, 13.393], [-18.147, 1.951, 13.393], [-4.38, 5.853, 13.393], [-3.129, 3.252, 13.393], [-8.135, 0.65, 13.393], [-6.883, 4.552, 13.393], [-5.632, 1.951, 13.393], [-10.638, 5.853, 13.393], [-9.386, 3.252, 13.393], [-14.392, 0.65, 13.393], [-13.141, 4.552, 13.393], [-11.889, 1.951, 13.393], [-16.895, 5.853, 13.393], [-15.644, 3.252, 13.393], [-17.521, 3.902, 13.412], [-16.269, 1.301, 13.412], [-15.018, 5.202, 13.412], [-1.252, 2.601, 13.412], [-18.772, 0.0, 13.412], [-5.006, 3.902, 13.412], [-3.754, 1.301, 13.412], [-2.503, 5.202, 13.412], [-7.509, 2.601, 13.412], [-6.257, 0.0, 13.412], [-11.263, 3.902, 13.412], [-10.012, 1.301, 13.412], [-8.76, 5.202, 13.412], [-13.766, 2.601, 13.412], [-12.515, 0.0, 13.412], [-1.252, 2.601, 11.406], [-18.772, 0.0, 11.406], [-17.521, 3.902, 11.406], [-3.754, 1.301, 11.406], [-2.503, 5.202, 11.406], [-7.509, 2.601, 11.406], [-6.257, 0.0, 11.406], [-5.006, 3.902, 11.406], [-10.012, 1.301, 11.406], [-8.76, 5.202, 11.406], [-13.766, 2.601, 11.406], [-12.515, 0.0, 11.406], [-11.263, 3.902, 11.406], [-16.269, 1.301, 11.406], [-15.018, 5.202, 11.406], [-16.895, 5.853, 11.3], [-15.644, 3.252, 11.3], [-14.392, 0.65, 11.3], [-0.626, 4.552, 11.3], [-18.147, 1.951, 11.3], [-4.38, 5.853, 11.3], [-3.129, 3.252, 11.3], [-1.877, 0.65, 11.3], [-6.883, 4.552, 11.3], [-5.632, 1.951, 11.3], [-10.638, 5.853, 11.3], [-9.386, 3.252, 11.3], [-8.135, 0.65, 11.3], [-13.141, 4.552, 11.3], [-11.889, 1.951, 11.3], [-0.626, 4.552, 9.17], [-18.147, 1.951, 9.17], [-16.895, 5.853, 9.17], [-3.129, 3.252, 9.17], [-1.877, 0.65, 9.17], [-6.883, 4.552, 9.17], [-5.632, 1.951, 9.17], [-4.38, 5.853, 9.17], [-9.386, 3.252, 9.17], [-8.135, 0.65, 9.17], [-13.141, 4.552, 9.17], [-11.889, 1.951, 9.17], [-10.638, 5.853, 9.17], [-15.644, 3.252, 9.17], [-14.392, 0.65, 9.17], [-16.269, 1.301, 9.293], [-15.018, 5.202, 9.293], [-13.766, 2.601, 9.293], [-18.772, 0.0, 9.293], [-17.521, 3.902, 9.293], [-3.754, 1.301, 9.293], [-2.503, 5.202, 9.293], [-1.252, 2.601, 9.293], [-6.257, 0.0, 9.293], [-5.006, 3.902, 9.293], [-10.012, 1.301, 9.293], [-8.76, 5.202, 9.293], [-7.509, 2.601, 9.293], [-12.515, 0.0, 9.293], [-11.263, 3.902, 9.293], [0.0, 0.0, 7.35], [-17.521, 3.902, 7.35], [-16.269, 1.301, 7.35], [-2.503, 5.202, 7.35], [-1.252, 2.601, 7.35], [-6.257, 0.0, 7.35], [-5.006, 3.902, 7.35], [-3.754, 1.301, 7.35], [-8.76, 5.202, 7.35], [-7.509, 2.601, 7.35], [-12.515, 0.0, 7.35], [-11.263, 3.902, 7.35], [-10.012, 1.301, 7.35], [-15.018, 5.202, 7.35], [-13.766, 2.601, 7.35], [-15.644, 3.252, 7.064], [-14.392, 0.65, 7.064], [-13.141, 4.552, 7.064], [-18.147, 1.951, 7.064], [-16.895, 5.853, 7.064], [-3.129, 3.252, 7.064], [-1.877, 0.65, 7.064], [-0.626, 4.552, 7.064], [-5.632, 1.951, 7.064], [-4.38, 5.853, 7.064], [-9.386, 3.252, 7.064], [-8.135, 0.65, 7.064], [-6.883, 4.552, 7.064], [-11.889, 1.951, 7.064], [-10.638, 5.853, 7.064]]}}, {"contact_thickness": "6 planes", "contact_strains": [0.0051, -0.0329], "area_A2": 122.08, "weight": 0.5, "values": {"electron_barrier_eV": 0.211, "hole_barrier_eV": 0.925, "work_function_of_slab_underside_eV": 3.788, "vacuum_level_change_on_adding_sheet_eV": 1.126, "rigid_work_of_separation_J_per_m2": 0.57, "spacing_between_outer_planes_A": 3.019}, "largest_force_eV_per_A": 0.027, "structure_from_learned_potential": {"cell_A": [[-0.0, 6.503, 0.0], [-18.772, 0.0, 0.0], [0.0, 0.0, 30.77]], "symbols": ["Hf", "Se", "Se", "Hf", "Se", "Se", "Hf", "Se", "Se", "Hf", "Se", "Se", "Hf", "Se", "Se", "Hf", "Se", "Se", "Hf", "Se", "Se", "Hf", "Se", "Se", "Hf", "Se", "Se", "Hf", "Se", "Se", "V", "V", "V", "V", "V", "V", "V", "V", "V", "V", "V", "V", "V", "V", "V", "N", "N", "N", "N", "N", "N", "N", "N", "N", "N", "N", "N", "N", "N", "N", "V", "V", "V", "V", "V", "V", "V", "V", "V", "V", "V", "V", "V", "V", "V", "N", "N", "N", "N", "N", "N", "N", "N", "N", "N", "N", "N", "N", "N", "N", "V", "V", "V", "V", "V", "V", "V", "V", "V", "V", "V", "V", "V", "V", "V", "N", "N", "N", "N", "N", "N", "N", "N", "N", "N", "N", "N", "N", "N", "N", "V", "V", "V", "V", "V", "V", "V", "V", "V", "V", "V", "V", "V", "V", "V", "N", "N", "N", "N", "N", "N", "N", "N", "N", "N", "N", "N", "N", "N", "N", "V", "V", "V", "V", "V", "V", "V", "V", "V", "V", "V", "V", "V", "V", "V", "N", "N", "N", "N", "N", "N", "N", "N", "N", "N", "N", "N", "N", "N", "N", "V", "V", "V", "V", "V", "V", "V", "V", "V", "V", "V", "V", "V", "V", "V", "N", "N", "N", "N", "N", "N", "N", "N", "N", "N", "N", "N", "N", "N", "N"], "positions_A": [[-15.184, 0.425, 22.209], [-15.19, 2.598, 23.743], [-13.336, 1.502, 20.602], [-17.051, 3.688, 22.183], [-17.054, 5.841, 23.752], [-15.18, 4.788, 20.568], [-11.464, 0.384, 22.165], [-11.467, 2.546, 23.729], [-9.597, 1.466, 20.577], [-13.327, 3.658, 22.181], [-13.314, 5.817, 23.735], [-11.453, 4.699, 20.57], [-7.723, 0.394, 22.215], [-7.718, 2.568, 23.748], [-5.834, 1.466, 20.648], [-9.602, 3.634, 22.199], [-9.609, 5.812, 23.738], [-7.734, 4.739, 20.646], [-3.941, 0.419, 22.223], [-3.947, 2.591, 23.766], [-2.054, 1.545, 20.661], [-5.833, 3.651, 22.208], [-5.829, 5.822, 23.753], [-3.925, 4.736, 20.652], [-0.155, 0.436, 22.212], [-0.139, 2.602, 23.76], [1.736, 1.502, 20.61], [-2.039, 3.688, 22.25], [-2.044, 5.868, 23.77], [-0.164, 4.777, 20.646], [-2.565, 5.189, 17.438], [-1.313, 2.475, 17.446], [0.006, 0.028, 17.426], [-4.956, 4.005, 17.443], [-3.714, 1.28, 17.43], [-8.705, 5.182, 17.451], [-7.535, 2.644, 17.422], [-6.286, -0.077, 17.434], [-11.302, 3.829, 17.469], [-9.962, 1.393, 17.488], [-15.084, 5.145, 17.49], [-13.754, 2.535, 17.446], [-12.518, 0.093, 17.431], [-17.514, 3.921, 17.427], [-16.338, 1.208, 17.476], [-18.178, 1.961, 17.655], [-16.938, 5.819, 17.71], [-15.651, 3.19, 17.638], [-1.873, 0.58, 17.688], [-0.659, 4.516, 17.568], [-5.626, 1.968, 17.553], [-4.397, 5.901, 17.697], [-3.136, 3.235, 17.66], [-8.114, 0.658, 17.649], [-6.851, 4.528, 17.687], [-11.877, 1.948, 17.708], [-10.628, 5.868, 17.579], [-9.388, 3.301, 17.702], [-14.421, 0.615, 17.651], [-13.154, 4.549, 17.603], [-1.877, 0.65, 15.642], [-0.626, 4.552, 15.642], [-18.147, 1.951, 15.642], [-4.38, 5.853, 15.642], [-3.129, 3.252, 15.642], [-8.135, 0.65, 15.642], [-6.883, 4.552, 15.642], [-5.632, 1.951, 15.642], [-10.638, 5.853, 15.642], [-9.386, 3.252, 15.642], [-14.392, 0.65, 15.642], [-13.141, 4.552, 15.642], [-11.889, 1.951, 15.642], [-16.895, 5.853, 15.642], [-15.644, 3.252, 15.642], [-17.521, 3.902, 15.458], [-16.269, 1.301, 15.458], [-15.018, 5.202, 15.458], [-1.252, 2.601, 15.458], [-18.772, 0.0, 15.458], [-5.006, 3.902, 15.458], [-3.754, 1.301, 15.458], [-2.503, 5.202, 15.458], [-7.509, 2.601, 15.458], [-6.257, 0.0, 15.458], [-11.263, 3.902, 15.458], [-10.012, 1.301, 15.458], [-8.76, 5.202, 15.458], [-13.766, 2.601, 15.458], [-12.515, 0.0, 15.458], [-1.252, 2.601, 13.255], [-18.772, 0.0, 13.255], [-17.521, 3.902, 13.255], [-3.754, 1.301, 13.255], [-2.503, 5.202, 13.255], [-7.509, 2.601, 13.255], [-6.257, 0.0, 13.255], [-5.006, 3.902, 13.255], [-10.012, 1.301, 13.255], [-8.76, 5.202, 13.255], [-13.766, 2.601, 13.255], [-12.515, 0.0, 13.255], [-11.263, 3.902, 13.255], [-16.269, 1.301, 13.255], [-15.018, 5.202, 13.255], [-16.895, 5.853, 13.455], [-15.644, 3.252, 13.455], [-14.392, 0.65, 13.455], [-0.626, 4.552, 13.455], [-18.147, 1.951, 13.455], [-4.38, 5.853, 13.455], [-3.129, 3.252, 13.455], [-1.877, 0.65, 13.455], [-6.883, 4.552, 13.455], [-5.632, 1.951, 13.455], [-10.638, 5.853, 13.455], [-9.386, 3.252, 13.455], [-8.135, 0.65, 13.455], [-13.141, 4.552, 13.455], [-11.889, 1.951, 13.455], [-0.626, 4.552, 11.439], [-18.147, 1.951, 11.439], [-16.895, 5.853, 11.439], [-3.129, 3.252, 11.439], [-1.877, 0.65, 11.439], [-6.883, 4.552, 11.439], [-5.632, 1.951, 11.439], [-4.38, 5.853, 11.439], [-9.386, 3.252, 11.439], [-8.135, 0.65, 11.439], [-13.141, 4.552, 11.439], [-11.889, 1.951, 11.439], [-10.638, 5.853, 11.439], [-15.644, 3.252, 11.439], [-14.392, 0.65, 11.439], [-16.269, 1.301, 11.222], [-15.018, 5.202, 11.222], [-13.766, 2.601, 11.222], [-18.772, 0.0, 11.222], [-17.521, 3.902, 11.222], [-3.754, 1.301, 11.222], [-2.503, 5.202, 11.222], [-1.252, 2.601, 11.222], [-6.257, 0.0, 11.222], [-5.006, 3.902, 11.222], [-10.012, 1.301, 11.222], [-8.76, 5.202, 11.222], [-7.509, 2.601, 11.222], [-12.515, 0.0, 11.222], [-11.263, 3.902, 11.222], [0.0, 0.0, 9.06], [-17.521, 3.902, 9.06], [-16.269, 1.301, 9.06], [-2.503, 5.202, 9.06], [-1.252, 2.601, 9.06], [-6.257, 0.0, 9.06], [-5.006, 3.902, 9.06], [-3.754, 1.301, 9.06], [-8.76, 5.202, 9.06], [-7.509, 2.601, 9.06], [-12.515, 0.0, 9.06], [-11.263, 3.902, 9.06], [-10.012, 1.301, 9.06], [-15.018, 5.202, 9.06], [-13.766, 2.601, 9.06], [-15.644, 3.252, 9.221], [-14.392, 0.65, 9.221], [-13.141, 4.552, 9.221], [-18.147, 1.951, 9.221], [-16.895, 5.853, 9.221], [-3.129, 3.252, 9.221], [-1.877, 0.65, 9.221], [-0.626, 4.552, 9.221], [-5.632, 1.951, 9.221], [-4.38, 5.853, 9.221], [-9.386, 3.252, 9.221], [-8.135, 0.65, 9.221], [-6.883, 4.552, 9.221], [-11.889, 1.951, 9.221], [-10.638, 5.853, 9.221], [-18.147, 1.951, 7.265], [-16.895, 5.853, 7.265], [-15.644, 3.252, 7.265], [-1.877, 0.65, 7.265], [-0.626, 4.552, 7.265], [-5.632, 1.951, 7.265], [-4.38, 5.853, 7.265], [-3.129, 3.252, 7.265], [-8.135, 0.65, 7.265], [-6.883, 4.552, 7.265], [-11.889, 1.951, 7.265], [-10.638, 5.853, 7.265], [-9.386, 3.252, 7.265], [-14.392, 0.65, 7.265], [-13.141, 4.552, 7.265], [-15.018, 5.202, 7.0], [-13.766, 2.601, 7.0], [-12.515, 0.0, 7.0], [-17.521, 3.902, 7.0], [-16.269, 1.301, 7.0], [-2.503, 5.202, 7.0], [-1.252, 2.601, 7.0], [-18.772, 0.0, 7.0], [-5.006, 3.902, 7.0], [-3.754, 1.301, 7.0], [-8.76, 5.202, 7.0], [-7.509, 2.601, 7.0], [-6.257, 0.0, 7.0], [-11.263, 3.902, 7.0], [-10.012, 1.301, 7.0]]}, "structure_after_dft": {"cell_A": [[-0.0, 6.503, 0.0], [-18.772, 0.0, 0.0], [0.0, 0.0, 30.77]], "symbols": ["Hf", "Se", "Se", "Hf", "Se", "Se", "Hf", "Se", "Se", "Hf", "Se", "Se", "Hf", "Se", "Se", "Hf", "Se", "Se", "Hf", "Se", "Se", "Hf", "Se", "Se", "Hf", "Se", "Se", "Hf", "Se", "Se", "V", "V", "V", "V", "V", "V", "V", "V", "V", "V", "V", "V", "V", "V", "V", "N", "N", "N", "N", "N", "N", "N", "N", "N", "N", "N", "N", "N", "N", "N", "V", "V", "V", "V", "V", "V", "V", "V", "V", "V", "V", "V", "V", "V", "V", "N", "N", "N", "N", "N", "N", "N", "N", "N", "N", "N", "N", "N", "N", "N", "V", "V", "V", "V", "V", "V", "V", "V", "V", "V", "V", "V", "V", "V", "V", "N", "N", "N", "N", "N", "N", "N", "N", "N", "N", "N", "N", "N", "N", "N", "V", "V", "V", "V", "V", "V", "V", "V", "V", "V", "V", "V", "V", "V", "V", "N", "N", "N", "N", "N", "N", "N", "N", "N", "N", "N", "N", "N", "N", "N", "V", "V", "V", "V", "V", "V", "V", "V", "V", "V", "V", "V", "V", "V", "V", "N", "N", "N", "N", "N", "N", "N", "N", "N", "N", "N", "N", "N", "N", "N", "V", "V", "V", "V", "V", "V", "V", "V", "V", "V", "V", "V", "V", "V", "V", "N", "N", "N", "N", "N", "N", "N", "N", "N", "N", "N", "N", "N", "N", "N"], "positions_A": [[-15.198, 0.431, 22.148], [-15.202, 2.61, 23.675], [-13.356, 1.51, 20.532], [-17.067, 3.698, 22.116], [-17.064, 5.848, 23.692], [-15.195, 4.794, 20.512], [-11.474, 0.393, 22.082], [-11.481, 2.551, 23.667], [-9.594, 1.484, 20.526], [-13.329, 3.66, 22.111], [-13.324, 5.828, 23.662], [-11.45, 4.7, 20.515], [-7.733, 0.406, 22.176], [-7.738, 2.582, 23.711], [-5.841, 1.488, 20.627], [-9.61, 3.647, 22.148], [-9.631, 5.828, 23.683], [-7.74, 4.759, 20.598], [-3.961, 0.438, 22.203], [-3.965, 2.608, 23.746], [-2.079, 1.552, 20.631], [-5.852, 3.671, 22.173], [-5.85, 5.837, 23.73], [-3.948, 4.76, 20.63], [-0.174, 0.449, 22.161], [-0.146, 2.611, 23.709], [1.717, 1.506, 20.553], [-2.068, 3.7, 22.223], [-2.052, 5.879, 23.739], [-0.203, 4.782, 20.611], [-2.573, 5.156, 17.434], [-1.302, 2.505, 17.434], [0.02, 0.058, 17.425], [-4.954, 3.979, 17.432], [-3.688, 1.351, 17.432], [-8.675, 5.257, 17.447], [-7.519, 2.58, 17.428], [-6.286, -0.083, 17.429], [-11.317, 3.824, 17.467], [-9.953, 1.346, 17.471], [-15.044, 5.131, 17.476], [-13.736, 2.657, 17.444], [-12.494, 0.084, 17.437], [-17.484, 3.96, 17.434], [-16.359, 1.235, 17.466], [-18.179, 2.007, 17.68], [-16.912, 5.839, 17.717], [-15.645, 3.187, 17.674], [-1.871, 0.57, 17.687], [-0.643, 4.54, 17.569], [-5.611, 1.956, 17.577], [-4.393, 5.923, 17.693], [-3.125, 3.25, 17.718], [-8.102, 0.671, 17.709], [-6.849, 4.492, 17.686], [-11.871, 1.936, 17.705], [-10.616, 5.851, 17.607], [-9.38, 3.312, 17.673], [-14.413, 0.649, 17.61], [-13.137, 4.606, 17.673], [-1.877, 0.65, 15.626], [-0.626, 4.552, 15.626], [-18.147, 1.951, 15.626], [-4.38, 5.853, 15.626], [-3.129, 3.252, 15.626], [-8.135, 0.65, 15.626], [-6.883, 4.552, 15.626], [-5.632, 1.951, 15.626], [-10.638, 5.853, 15.626], [-9.386, 3.252, 15.626], [-14.392, 0.65, 15.626], [-13.141, 4.552, 15.626], [-11.889, 1.951, 15.626], [-16.895, 5.853, 15.626], [-15.644, 3.252, 15.626], [-17.521, 3.902, 15.464], [-16.269, 1.301, 15.464], [-15.018, 5.202, 15.464], [-1.252, 2.601, 15.464], [-18.772, 0.0, 15.464], [-5.006, 3.902, 15.464], [-3.754, 1.301, 15.464], [-2.503, 5.202, 15.464], [-7.509, 2.601, 15.464], [-6.257, 0.0, 15.464], [-11.263, 3.902, 15.464], [-10.012, 1.301, 15.464], [-8.76, 5.202, 15.464], [-13.766, 2.601, 15.464], [-12.515, 0.0, 15.464], [-1.252, 2.601, 13.249], [-18.772, 0.0, 13.249], [-17.521, 3.902, 13.249], [-3.754, 1.301, 13.249], [-2.503, 5.202, 13.249], [-7.509, 2.601, 13.249], [-6.257, 0.0, 13.249], [-5.006, 3.902, 13.249], [-10.012, 1.301, 13.249], [-8.76, 5.202, 13.249], [-13.766, 2.601, 13.249], [-12.515, 0.0, 13.249], [-11.263, 3.902, 13.249], [-16.269, 1.301, 13.249], [-15.018, 5.202, 13.249], [-16.895, 5.853, 13.46], [-15.644, 3.252, 13.46], [-14.392, 0.65, 13.46], [-0.626, 4.552, 13.46], [-18.147, 1.951, 13.46], [-4.38, 5.853, 13.46], [-3.129, 3.252, 13.46], [-1.877, 0.65, 13.46], [-6.883, 4.552, 13.46], [-5.632, 1.951, 13.46], [-10.638, 5.853, 13.46], [-9.386, 3.252, 13.46], [-8.135, 0.65, 13.46], [-13.141, 4.552, 13.46], [-11.889, 1.951, 13.46], [-0.626, 4.552, 11.438], [-18.147, 1.951, 11.438], [-16.895, 5.853, 11.438], [-3.129, 3.252, 11.438], [-1.877, 0.65, 11.438], [-6.883, 4.552, 11.438], [-5.632, 1.951, 11.438], [-4.38, 5.853, 11.438], [-9.386, 3.252, 11.438], [-8.135, 0.65, 11.438], [-13.141, 4.552, 11.438], [-11.889, 1.951, 11.438], [-10.638, 5.853, 11.438], [-15.644, 3.252, 11.438], [-14.392, 0.65, 11.438], [-16.269, 1.301, 11.215], [-15.018, 5.202, 11.215], [-13.766, 2.601, 11.215], [-18.772, 0.0, 11.215], [-17.521, 3.902, 11.215], [-3.754, 1.301, 11.215], [-2.503, 5.202, 11.215], [-1.252, 2.601, 11.215], [-6.257, 0.0, 11.215], [-5.006, 3.902, 11.215], [-10.012, 1.301, 11.215], [-8.76, 5.202, 11.215], [-7.509, 2.601, 11.215], [-12.515, 0.0, 11.215], [-11.263, 3.902, 11.215], [0.0, 0.0, 9.064], [-17.521, 3.902, 9.064], [-16.269, 1.301, 9.064], [-2.503, 5.202, 9.064], [-1.252, 2.601, 9.064], [-6.257, 0.0, 9.064], [-5.006, 3.902, 9.064], [-3.754, 1.301, 9.064], [-8.76, 5.202, 9.064], [-7.509, 2.601, 9.064], [-12.515, 0.0, 9.064], [-11.263, 3.902, 9.064], [-10.012, 1.301, 9.064], [-15.018, 5.202, 9.064], [-13.766, 2.601, 9.064], [-15.644, 3.252, 9.218], [-14.392, 0.65, 9.218], [-13.141, 4.552, 9.218], [-18.147, 1.951, 9.218], [-16.895, 5.853, 9.218], [-3.129, 3.252, 9.218], [-1.877, 0.65, 9.218], [-0.626, 4.552, 9.218], [-5.632, 1.951, 9.218], [-4.38, 5.853, 9.218], [-9.386, 3.252, 9.218], [-8.135, 0.65, 9.218], [-6.883, 4.552, 9.218], [-11.889, 1.951, 9.218], [-10.638, 5.853, 9.218], [-18.147, 1.951, 7.261], [-16.895, 5.853, 7.261], [-15.644, 3.252, 7.261], [-1.877, 0.65, 7.261], [-0.626, 4.552, 7.261], [-5.632, 1.951, 7.261], [-4.38, 5.853, 7.261], [-3.129, 3.252, 7.261], [-8.135, 0.65, 7.261], [-6.883, 4.552, 7.261], [-11.889, 1.951, 7.261], [-10.638, 5.853, 7.261], [-9.386, 3.252, 7.261], [-14.392, 0.65, 7.261], [-13.141, 4.552, 7.261], [-15.018, 5.202, 6.969], [-13.766, 2.601, 6.969], [-12.515, 0.0, 6.969], [-17.521, 3.902, 6.969], [-16.269, 1.301, 6.969], [-2.503, 5.202, 6.969], [-1.252, 2.601, 6.969], [-18.772, 0.0, 6.969], [-5.006, 3.902, 6.969], [-3.754, 1.301, 6.969], [-8.76, 5.202, 6.969], [-7.509, 2.601, 6.969], [-6.257, 0.0, 6.969], [-11.263, 3.902, 6.969], [-10.012, 1.301, 6.969]]}}], "notes_on_the_results": {"notes": ["in the slab's own method the sheet's conduction edge lies at +0.05 eV from the Fermi level, so with 0.1 eV of smearing electrons enter that band and hold the Fermi level there; the electron barrier uses HSE06's edge with its spin–orbit shift, which lies at +0.17 eV from that one"]}, "run_times": ["starting structure from the learned potential PET-MAD, 2 runs (180 to 210 atoms): 127 to 195 s each on 16 vCPUs (AMD EPYC, Intel Xeon).", "r²SCAN+rVV10 relaxation in our DFT code, 2 runs (180 to 210 atoms): 3,138 to 4,784 s each on 60 vCPUs (AMD EPYC, Intel Xeon).", "r²SCAN+rVV10 single point in our DFT code, 2 runs (180 to 210 atoms): 196 to 412 s each on 60 vCPUs (AMD EPYC).", "r²SCAN+rVV10 single points on the whole and its two parts in our DFT code, 2 runs (180 to 210 atoms): 559 to 968 s each on 60 vCPUs (Intel Xeon)."]}